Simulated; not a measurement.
{"formula": "C4H8N2O5", "space_group": "Pnma", "property": "spin–orbit splittings at the band edges", "method": {"name": "r²SCAN with spin–orbit coupling", "program": "dft", "known_error": "In our tests on 11 semiconductors with no atom heavier than tellurium, r²SCAN's split-off energies were typically 5% under the measured ones (in Carrier and Wei, arXiv:cond-mat/0403409), while its gaps are usually too narrow, and its spin splittings have had only one test against measurement (Sakano et al., arXiv:1205.3005)."}, "notes": ["The bands, and so the gap, were made self-consistent with spin–orbit coupling, with no atom moved.", "The crystal has an inversion, which with time reversal keeps every level twofold, so no band's spins are split.", "Coordinates of k are in the reciprocal axes of the conventional cell.", "The remaining notes are on the crystal's structure and ground state.", "In a crystal of molecules, the gap in r²SCAN+rVV10 was typically 35 to 45% narrower than by G₀W₀ in our tests."], "values": {"r²SCAN_gap_without_the_coupling_eV": 4.3, "r²SCAN_gap_with_the_coupling_eV": 4.3, "valence_top_at": "near k = (0, 0.25, 0.42)", "conduction_bottom_at": "Γ", "valence_spin_splitting_meV": 0, "valence_spin_splitting_coefficient_α_eV_Å": 0, "conduction_spin_splitting_meV": 0, "conduction_spin_splitting_coefficient_α_eV_Å": 0}, "structure": {"cell": {"a": 12.602, "b": 5.778, "c": 8.763}, "sites": [["C", "4c", 0.015, 0.25, 0.1293], ["C", "4c", 0.0765, 0.25, 0.3917], ["C", "4c", 0.1894, 0.25, 0.3385], ["C", "4c", 0.2057, 0.25, 0.1692], ["H", "4c", 0.1304, 0.25, 0.9616], ["H", "4c", 0.1409, 0.25, 0.6846], ["H", "4c", 0.2514, 0.25, 0.771], ["H", "4c", 0.4233, 0.25, 0.6601], ["H", "4c", 0.441, 0.25, 0.8392], ["H", "4c", 0.42, 0.25, 0.1806], ["H", "8d", 0.2298, 0.0989, 0.3863], ["O", "4c", 0.0539, 0.25, 0.5282], ["O", "4c", 0.1743, 0.25, 0.785], ["O", "4c", 0.2934, 0.25, 0.1087], ["O", "4c", 0.3877, 0.25, 0.759], ["O", "4c", 0.4398, 0.25, 0.459], ["N", "4c", 0.1176, 0.25, 0.0794], ["N", "4c", 0.4987, 0.25, 0.2154]], "relaxed_in": "r²SCAN+rVV10", "starting_structure": "a measured one from the Crystallography Open Database"}, "ground_state": {"method": "r²SCAN+rVV10", "program": "dft", "energy_above_hull_meV_per_atom": 88, "magnetic_order": "none"}, "notes_on_the_results": {"notes": ["Without the coupling, neither edge is a threefold level that lies clear of the other bands, so no split-off energy is given.", "The remaining notes are on the crystal's structure and ground state.", "Its volume ends 9% smaller and its cell's b ends 7% shorter than in the measured structure from which it began. The calculation leaves out thermal and zero-point expansion."]}, "run_times": {"this_property": ["r²SCAN single point, 2 runs (76 atoms): 11 s (60 k-points) and 15 s (16 k-points) on 16 vCPUs.", "r²SCAN single point with band energies, 5 runs (76 atoms, 16 k-points): from 6 s (bands at 6 k-points) to 49 s (bands at 43 k-points) on 16 vCPUs, summing to 1.7 min.", "r²SCAN+SOC single point with band energies (76 atoms, 16 k-points, with a search for the band edges over many further k-points): 44 s on 16 vCPUs (Intel Xeon).", "Together these used 45 vCPU-minutes."]}}